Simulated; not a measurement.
{"formula": "Ca2Sb2O7", "space_group": "Imma", "property": "point defect", "of": {"defect": "Li on Ca's site", "site": ["Ca", "4a", 0, 0, 0]}, "method": {"name": "HSE06 supercell at one k-point, with the atoms held where r²SCAN left them after a search in PBEsol, and corrected for its size", "program": "VASP 6.6.1, with our DFT code for the band gap and the permittivities, and pydefect 0.10.1 for the correction", "known_error": "Only two deep acceptors' levels were checked, which were 0.06 and 0.13 eV deeper than measured; it binds localised holes less deeply than our study in r²SCAN, by up to 2 eV in the widest gaps."}, "notes": ["Charges from +1 to −1 were calculated, in a supercell of 88 atoms whose images lie 10.5 Å apart. There, at one mean-value k-point, away from Γ, VASP relaxed twelve defect structures with PBEsol, and then, with r²SCAN, the best at each charge that the defect held. A relaxation stops, often at its first step in the second functional, once it is predicted to gain under 4 meV more in the first or 8 meV in the second, and that gain is counted. One that runs out of steps may have up to 50 meV left. The size correction (after Kumagai and Oba) uses a static permittivity of 12 to 21 by axis. Of two sites it is on the one that is lowest at a charge of −1, by 0.32 eV in PBEsol. Its other charges were started only there, and on another site its levels may differ.", "VASP then ran HSE06 on three of the defect's structures and on the perfect cell, with the atoms held. Those are the states that were stable in r²SCAN or might become so, and the hybrid hasn't tested any other charge. The valence-band top is the perfect cell's highest level, moved by r²SCAN's step from its k-point to the true top, and the gap of 3.8 eV is HSE06's by our DFT code. These values leave out spin–orbit coupling, which hardly changes the ground state's gap.", "This Li has no valence electron left to give once the defect's charge is −1, so at +1 the further holes are on the host's atoms. Only the nearest neighbours are listed, so longer bonds may be left out.", "The remaining notes are on the crystal's structure and ground state.", "The gap in r²SCAN is typically 20 to 30% too narrow, by our tests."], "caution": "Some of these results are doubtful; see the notes after them.", "values": {"host_band_gap_eV": 3.78, "stable_charges": [1, 0, -1], "further_charges_may_be_stable": true, "transition_levels": [{"charges": "+1/0", "above_valence_band_eV": 0.39, "below_conduction_band_eV": 3.39}, {"charges": "0/-1", "above_valence_band_eV": 0.78, "below_conduction_band_eV": 3.01}]}, "structure": {"cell": {"a": 7.314, "b": 10.228, "c": 7.479}, "sites": [["Ca", "4a", 0, 0, 0], ["Ca", "4c", 0.25, 0.25, 0.25], ["Sb", "4b", 0, 0, 0.5], ["Sb", "4d", 0.25, 0.25, 0.75], ["O", "4e", 0, 0.25, 0.8472], ["O", "8h", 0, 0.0938, 0.2713], ["O", "16j", 0.2086, 0.1182, 0.5634]], "relaxed_in": "r²SCAN", "starting_structure": "a calculated one from the Materials Project"}, "ground_state": {"method": "r²SCAN", "program": "our DFT code", "energy_above_hull_meV_per_atom": 0, "magnetic_order": "none"}, "notes_on_the_results": {"notes": ["As the Fermi level rises through the gap, the defect's charge goes from +1 to 0, then −1. (+1/0) lies 0.39 eV above the valence-band top and 3.39 eV below the conduction-band bottom. (0/−1) lies 0.78 eV above the valence-band top and 3.01 eV below the conduction-band bottom.", "Counting from the valence-band top, the study from r²SCAN's energies, in the same gap, has (0/−1) at 1.23 eV. That study's energy at a charge of 0 isn't plain r²SCAN's, whose self-interaction tends to spread a carrier. The trapped hole's energy is taken from its orbital, as calculated in the same structure without that carrier.", "At a charge of −1, it has 4 O at 2.13 to 2.21 Å, where Ca had 6 O at 2.24 to 2.50 Å (of which 2 O are now 2.87 to 2.92 Å away), and lies 0.4 Å off the site. At a charge of 0, with one unpaired electron and 86% of the atoms' spin on one O, it has 4 O at 1.99 to 2.25 Å, where Ca had 6 O at 2.24 to 2.50 Å (of which 2 O are now 2.91 Å away), and lies 0.4 Å off the site. At a charge of +1, it has 6 O at 1.92 to 2.67 Å, where Ca had 6 O at 2.24 to 2.50 Å, and lies 0.3 Å off the site, and one O atom has moved 1.0 Å off its site, and two O have formed a bond of 1.53 Å.", "At a charge of 0, HSE06 leaves a force of 0.7 eV/Å, net of any in the perfect cell, on an atom, so that state might gain up to some tenths of an eV by relaxing. With self-interaction taken out, the study in r²SCAN traps a hole 1.23 eV from the valence-band top, at a charge of 0. Methods can differ by half an eV or more on such a carrier, even on one structure.", "No starting structure put a second hole into the first one's distortion, so a state with two may lie lower than any here, which would deepen its level or add one.", "In the study in r²SCAN, the last hole at a charge of +1 is bound hardly more deeply, if at all, than one that traps itself in the perfect crystal, which gains 0.66 eV with its self-interaction avoided. So it may belong or pass to the host, and that charge may not be stable. HSE06 often makes so wide a gap too narrow, by a few tenths of an eV or, in the widest, by over 2 eV, so levels may lie further from one edge or both than is given, and one just inside the true gap may be missed.", "The remaining notes are on the crystal's structure and ground state.", "Only estimates put some other structures of this formula higher, so one may still be lower. They rest partly on a stored DFT result in our DFT code's r²SCAN+rVV10, shifted by a fit to the scale of our DFT code's r²SCAN, and partly on structures that a learned potential relaxed, and DFT didn't."]}, "run_times": {"this_property": ["Our DFT code, r²SCAN single point (22 atoms, 45 k-points): 6 s on 4 vCPUs (Intel Xeon 6975P-C).", "Our DFT code, HSE06 single point with band energies (22 atoms, 45 k-points, bands at 2 k-points): 1.9 min on 16 vCPUs (AMD EPYC).", "Our DFT code, r²SCAN single point with band energies (22 atoms, 4×4×4 k-mesh, bands at 4 k-points): 14 s on 4 vCPUs (Intel Xeon 6975P-C).", "Our DFT code, r²SCAN DFPT Γ-point phonons, permittivity and Born charges with their ground state (22 atoms, 45 k-points, further k-points of its own for the field's response): 55 s on 16 vCPUs (AMD EPYC).", "pydefect, finite-size charge corrections, 24 runs: 2 to 5 s each on 4 vCPUs (AMD EPYC), summing to 66 s.", "Its runs, timed or not, include those on the perfect crystal, and the semilocal search for the defect's structures."]}}